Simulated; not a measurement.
{"formula": "Ca4SmO(BO3)3", "space_group": "Cm", "property": "piezoelectric response", "method": {"name": "r²SCAN, from the Berry phases and stresses of strained cells, the Born charges and the vibrations at Γ, at 0 K", "program": "our DFT code", "known_error": "In our tests of r²SCAN on three crystals like wurtzite, d₃₃ was 2 to 20% from the measured one, and a soft crystal's coefficients, or those whose electrons' and atoms' parts largely cancel, can be much further off; none of those tests used our PAW files with 4f in the core."}, "notes": ["The coefficients are the independent ones of one domain, in Voigt's notation, with x along a and y in the plane of a and b. e is for a held strain, and d for a free crystal. Both change sign in the inverted crystal.", "The remaining notes are on the crystal's structure and ground state.", "Sm is calculated as trivalent, with its 4f electrons held in the core, so their moment and levels are left out. Its PAW file is pslibrary's, regenerated with an added f projector that was set by agreement with VASP.", "Sm's empty 4f level may really lie below the conduction band, and narrow the gap.", "The gap in r²SCAN is usually too narrow, unless a real 4f level lies inside it."], "values": {"largest_longitudinal_e_C_per_m2": 1.1, "largest_longitudinal_d_pC_per_N": 11.7, "largest_shear_d_pC_per_N": 24.6, "size_of_hydrostatic_d_pC_per_N": 3.0, "largest_longitudinal_g_mV_m_per_N": 99.4, "largest_thickness_coupling_k2_percent": 6.7, "largest_shear_thickness_coupling_k2_percent": 13.4, "largest_clamped_film_e31f_C_per_m2": 1.02, "largest_harvesting_figure_GPa": 9.1, "e_C_per_m2": {"e11": 0.3, "e12": 0.46, "e13": -0.16, "e15": 0.28, "e24": 0.44, "e26": 0.85, "e31": 0.42, "e32": 0.51, "e33": -0.15, "e35": -0.04}, "d_pC_per_N": {"d11": 2.3, "d12": 3.2, "d13": -3.7, "d15": 6.7, "d24": 16.7, "d26": 18.0, "d31": 3.1, "d32": 3.2, "d33": -3.8, "d35": -0.7}, "elastic_constants_GPa": {"C11": 171, "C12": 68.7, "C13": 85.8, "C22": 177, "C23": 71.0, "C33": 167, "C44": 26.0, "C55": 44.6, "C66": 47.1, "C15": 1.8, "C25": -0.3, "C35": 5.1, "C46": 0.1}}, "structure": {"cell": {"a": 8.093, "b": 15.981, "c": 3.574, "beta": 101.35}, "sites": [["Ca", "4b", 0, 0.1129, 0], ["Ca", "4b", 0.1242, 0.3176, 0.331], ["Sm", "2a", 0.3578, 0, 0.6705], ["B", "2a", 0.7355, 0, 0.3736], ["B", "4b", 0.3106, 0.1944, 0.7558], ["O", "2a", 0.1822, 0, 0.0901], ["O", "2a", 0.5618, 0, 0.2762], ["O", "4b", 0.1543, 0.1708, 0.5578], ["O", "4b", 0.3215, 0.4252, 0.4222], ["O", "4b", 0.3273, 0.269, 0.9502], ["O", "4b", 0.4496, 0.1437, 0.7547]], "relaxed_in": "r²SCAN", "starting_structure": "a measured one from the Crystallography Open Database"}, "ground_state": {"method": "r²SCAN", "program": "our DFT code", "energy_above_hull_meV_per_atom": 0, "magnetic_order_without_4f_moments": "none"}, "notes_on_the_results": {"notes": ["The longitudinal e is largest in size along (x, y, z) = (0.57, 0.76, 0.30), at +1.10 C/m². Of that, −0.21 comes from the electrons with the atoms held, and +1.31 from the atoms' shifts.", "A plate's most nearly longitudinal thickness vibration has a coupling k² of up to 6.7%, with the plate's normal along (x, y, z) = (0.58, 0.74, 0.33). Along it, the static permittivity with the cell held is 11.4, and the stiffness against stretching is 165 GPa. A shear thickness vibration's k² is up to 13.4%, with the normal along b. Its motion is along (x, y, z) = (0.99, 0.00, 0.13), with an e of 0.90 C/m² in size and a stiffness at zero field of 46.7 GPa. The static permittivity along that normal is 12.6.", "In a film that its substrate holds in the plane, the transverse coefficient e₃₁,f, which is the charge on its faces for a stretch in the plane, is up to 1.02 C/m² in size, with the film's normal along (x, y, z) = (0.46, 0.86, 0.21). With that normal, e₃₁,f is −1.02 C/m² for a stretch along (x, y, z) = (0.60, −0.47, 0.64), against −0.62 for one across that. Of the −1.02, +0.35 comes from the electrons with the atoms held, and −1.37 from the atoms' shifts. The harvesting figure e₃₁,f²/ε is up to 9.1 GPa, with the normal along (x, y, z) = (0.50, 0.84, 0.20), where the film's relative permittivity is 12.8.", "In size, the largest longitudinal d is 11.7 pC/N, along (x, y, z) = (0.51, 0.79, 0.34). The largest voltage coefficient g of a plate with electrodes on its faces, which is d over the free crystal's permittivity, both along its normal, is 99.4 mV m/N, along (x, y, z) = (0.59, 0.74, 0.33). The largest shear coefficient of any cut is 24.6 pC/N in size, with the field along b, and the shear in a plane that contains the field. The hydrostatic coefficient, which is the polarisation that an equal pressure on all sides gives, is 3.0 pC/N in size."]}, "run_times": {"this_property": ["Our DFT code, r²SCAN DFPT Γ-point phonons, permittivity and Born charges with their ground state (18 atoms, 48 k-points): 7.3 min on 16 vCPUs (AMD EPYC).", "Our DFT code, r²SCAN single point with Berry-phase polarisation, 9 runs (18 atoms, 63 k-points): 13 to 54 s each on 4 vCPUs, summing to 4.6 min.", "Together these used 2.3 vCPU-hours."]}}